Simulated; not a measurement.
{"formula": "Lu", "space_group": "R-3m", "property": "electric field gradients and quadrupole couplings", "method": {"name": "r²SCAN", "program": "dft", "known_error": "In our tests on 74 crystals, none a known magnet or with a U, 83 quadrupole couplings lay typically 10% from the measured ones, but small ones can be far off, and in four salts with nearly degenerate d orbitals Fe's Mössbauer splittings were mostly 1.6 to 3 times too large."}, "notes": ["The gradients are for atoms at rest. Vzz is the tensor's principal value of largest size. A coupling is the size of eQVzz/h, for the isotope's tabulated quadrupole moment Q (Stone, IAEA, INDC(NDS)-0833, 2021). A site's number counts its element's sites in the structure's order.", "Spin–orbit coupling is left out, which can move the gradients at and beside Lu. In our tests it moved some heavy elements' by next to nothing, and Bi's in Bi₂Se₃ by over half.", "The gradients are those of the magnetic state, whose order, uneven filling of the orbitals or slight distortion can give a site a gradient or an asymmetry that the structure's symmetry forbids. Where it makes a site's atoms differ, the largest is given. An NQR line leaves out the hyperfine field of that order, which would split it.", "The remaining notes are on the crystal's structure and ground state.", "A real form can lie above another if it is made at high pressure or temperature. DFT can also misrank two forms, as r²SCAN puts rutile above anatase, and hcp Co above bcc.", "r²SCAN can give a metal moments that are too large, or that the real one lacks, and can choose the wrong order."], "structure": {"cell": {"a": 3.466, "c": 25.128}, "sites": [["Lu", "3a", 0, 0, 0], ["Lu", "6c", 0, 0, 0.2221]], "relaxed_in": "r²SCAN", "starting_structure": "a calculated one from the Materials Project"}, "values": {"sites": {"Lu1": {"Vzz_1e21_V_per_m2": 3.39, "asymmetry": 0.0, "Vzz_axis": "along c", "isotope": "175Lu", "quadrupole_coupling_size_MHz": 286, "highest_NQR_line_MHz": 61.2}, "Lu2": {"Vzz_1e21_V_per_m2": -0.44, "asymmetry": 0.0, "Vzz_axis": "along c", "isotope": "175Lu", "quadrupole_coupling_size_MHz": 36.8, "highest_NQR_line_MHz": 7.89}}}, "ground_state": {"method": "r²SCAN", "program": "dft", "energy_above_hull_meV_per_atom": 14, "magnetic_order": "antiferromagnetic"}, "notes_on_the_results": {"notes": ["The remaining notes are on the crystal's structure and ground state.", "Another structure of this formula, a measured one (COD 1538083) in space group P6_3/mmc, lies 14 meV per atom below the crystal."]}, "run_times": {"this_property": ["r²SCAN single point with electric field gradients, 2 runs (3 atoms, spin-polarised): 2.0 min (5,488 k-points) and 5.5 min (16,000 k-points) on 16 vCPUs (AMD EPYC)."]}}